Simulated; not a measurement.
{"formula": "Ca2Ni2Zn15", "space_group": "R-3m", "property": "Bader charges", "method": {"name": "r²SCAN, with Bader's analysis of the density", "program": "our DFT code", "known_error": "In our tests on over 100 crystals, our DFT code's and VASP's mean charges of an element differed by 0.01 e in the median, and by about 0.3 e at most, in perchlorates, where our DFT code's match a calculation with all the electrons."}, "notes": ["Sites are numbered by element in the order of the structure's list, and are given only where an element's atoms differ by 0.05 e or more.", "A Bader charge is not an oxidation state: in a salt it's usually smaller, and in an alloy it also counts how the atoms share the space.", "Our own script averages the atoms' charges, and gives any maximum of the density on a bond between two like atoms of a non-metal or metalloid to those atoms.", "Electrons between the atoms, as in an electride, count as an atom's unless the density has a maximum there."], "values": {"mean_charges_e": {"Ca": 1.37, "Ni": -0.28, "Zn": -0.14}, "charges_of_unlike_sites_e": {"Zn1": -0.11, "Zn2": -0.13, "Zn3": -0.18}, "mean_basin_volumes_Å3": {"Ca": 13.8, "Ni": 14.6, "Zn": 15.6}}, "structure": {"cell": {"a": 8.843, "c": 12.857}, "sites": [["Ca", "6c", 0, 0, 0.3363], ["Ni", "6c", 0, 0, 0.098], ["Zn", "9d", 0.5, 0, 0.5], ["Zn", "18f", 0.2839, 0, 0], ["Zn", "18h", 0.1651, 0.8349, 0.1807]], "relaxed_in": "r²SCAN", "starting_structure": "a calculated one from the Alexandria database"}, "ground_state": {"method": "r²SCAN", "program": "our DFT code", "energy_above_hull_meV_per_atom": 62, "magnetic_order": "none"}, "run_times": {"this_property": ["Our DFT code, r²SCAN single point with Bader charges (19 atoms, 400 k-points): 29 s on 16 vCPUs (Intel Xeon)."]}}